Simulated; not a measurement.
{"formula": "V2O3", "space_group": "C2/c", "property": "vacancy", "of": {"defect": "V vacancy", "charge": 0}, "method": {"name": "r²SCAN+U (U = 1 eV on V) supercell, relaxed in a fixed cell", "program": "dft"}, "notes": ["It is in an antiferromagnetic supercell of 80 atoms that repeats every 10.0 Å.", "With a U, the energy of elemental V has a shift that is fitted to measured formation enthalpies.", "In the compound the chemical potential of V is at most its element's, and wherever it is lower, the vacancy costs less by as much.", "Only the neutral defect was calculated, though in a crystal with a gap a charged one may cost less.", "The remaining notes are on the crystal's structure and ground state.", "In our tests on oxides, the gap in r²SCAN with a U missed measured ones by 0.5 eV on average, and was about as often too wide as too narrow.", "r²SCAN+U can choose the wrong magnetic order, or give one to a crystal that really has none.", "With a U, an order of the d orbitals can distort a crystal far more than it really does."], "caution": "The crystal's structure or ground state is in some doubt; see the notes after the results.", "values": {"formation_energy_with_its_atom_put_in_its_element_eV": 4.01, "element_as": "V's fitted energy", "change_of_net_moment_muB": 1.0}, "structure": {"cell": {"a": 8.631, "b": 5.074, "c": 5.545, "beta": 123.34}, "sites": [["V", "8f", 0.0955, 0.2469, 0.0482], ["O", "4e", 0, 0.0697, 0.25], ["O", "8f", 0.1527, 0.4001, 0.7579]], "relaxed_in": "r²SCAN+U (U = 1 eV on V)", "starting_structure": "a measured one from the Crystallography Open Database"}, "ground_state": {"method": "r²SCAN+U", "program": "dft", "energy_above_hull_meV_per_atom": 0, "magnetic_order": "antiferromagnetic", "kind_of_order_is_decided_in_this_method": false}, "notes_on_the_results": {"notes": ["Relaxing moves the nearest atoms: 6 O by 0.16 Å outwards on average.", "The crystal's gap in r²SCAN+U is 0.77 eV, and the vacancy leaves no level deep in it, and no free electrons or holes.", "If V's charge in the crystal is +3, as was assumed, its vacancy leaves three holes. A U can hold them on single atoms, so relaxations were started with them on chosen atoms, and with none chosen. In the lowest, they go mainly to 1 V at 2.9 Å, 1 V at 3.4 Å and 1 V at 3.5 Å from the empty site. The moment within those atoms' spheres is 0.7 to 0.9 μB, against 1.5 in the crystal. Of the four starts, one ended in that state. The start on 1 V at 2.8 Å and 2 V at 2.9 Å ended with them on 1 V at 2.8 Å and 2 V at 2.9 Å, 0.39 eV higher. The start on 1 V at 2.8 Å, 1 V at 2.9 Å and 1 V at 3.7 Å ended with them on 1 V at 2.8 Å, 1 V at 2.9 Å and 1 V at 3.7 Å, 0.36 eV higher. The start on 1 V at 2.8 Å, 1 V at 3.5 Å and 1 V at 3.7 Å ended with them on 1 V at 2.8 Å, 1 V at 3.5 Å and 1 V at 3.7 Å, 0.35 eV higher. No start put a lone hole on a single anion. Other placements may be lower.", "A learned potential (PET-OMat) gave DFT its first guess. It also pushed the atoms around this vacancy to look for other minima, and the lowest that it reached in that way led DFT to the same energy as another starting structure. Three further starting structures for DFT had a new bond or two between the vacancy's anions. Those gave no clearly lower form. Also relaxed: the same site from a starting structure with bonded anions, 0.16 eV higher (its largest move is O's 0.22 Å); the same site from a starting structure with bonded anions, 0.19 eV higher (its largest move is O's 0.23 Å and its highest filled level lies about 0.2 eV above the valence band); the same site from a starting structure with bonded anions, 0.23 eV higher (its largest move is O's 0.20 Å).", "The remaining notes are on the crystal's structure and ground state.", "The crystal's relaxation began in space group R-3c with 10 atoms in the primitive cell, and didn't keep that symmetry.", "The magnetic order is undecided, since the states that were compared may fill their orbitals differently.", "Against the structure on which the magnetic orders were first compared, the lowest one's relaxation strains the crystal by up to 2.5% and shifts atoms by up to 0.07 Å."]}, "run_times": {"this_property": ["The learned potential PET-OMat, relaxations of a supercell with a vacancy (79 atoms, 1 defect position): 35 s on 16 vCPUs (Intel Xeon).", "r²SCAN+U relaxation in a fixed cell, 18 runs (16 k-points, spin-polarised): from 4.5 min (80 atoms, 6 steps) to 25 min (79 atoms, 25 steps) on 16 vCPUs, summing to 4.1 h.", "r²SCAN+U single point (20 atoms, 64 k-points, spin-polarised): 17 s on 4 vCPUs (AMD EPYC).", "r²SCAN+U single point, 2 runs (spin-polarised): 19 s (20 atoms, 192 k-points) and 3.8 min (79 atoms, 48 k-points) on 16 vCPUs (AMD EPYC).", "Together these used 66 vCPU-hours.", "Its runs, timed or not, include those on the perfect crystal, but not any shared ones behind its element's energy."]}}